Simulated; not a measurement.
{"formula": "Y2Co17", "space_group": "P6_3/mmc", "property": "relaxed structure and formation energy", "method": {"name": "r²SCAN", "program": "dft", "known_error": "On magnetic metals in our tests, it missed measured formation enthalpies by 0.08 eV per atom and volumes by 2% on average. Its competing phases and elements may have used any of our builds. Put on one zero, their energies agreed within 0.13 meV per atom in nine of ten, but about one magnetic run in fifty ended in another state."}, "notes": ["A learned potential took the relaxation's first steps, and DFT finished it. No distortion of lower symmetry was looked for, except any that an order of spins or orbitals brings, so the crystal may be unstable against one.", "The hull is built from a list of measured and predicted phases of these elements, in the same method. Most of those were relaxed by a learned potential and then loosely by DFT, which in a few left the potential's cell as it was.", "In our tests the cohesive energies of 22 transition metals missed by 0.4 eV per atom on average, and a compound carries its elements' errors in proportion.", "The states at the Fermi level are averaged over about 0.1 eV.", "A label such as Y1 counts that element's sites, in the structure's order.", "The formation energy is relative to hcp Y (ferromagnetic in r²SCAN, unlike the real metal; the moments lower that metal by about 40 meV per Y atom) and ferromagnetic fcc Co (lower in r²SCAN than its usual form).", "r²SCAN puts the magnetic metals Cr, Fe and Co too low in energy beside many of their compounds, so one that has been made can seem unstable, most of all where that element is among its competing phases. In our tests, the formation energies of CoSb, Co₂P, Zr₂Co, HfCo₂, FeGe, FeSi and Cr₃Si lay about 0.1 to 0.2 eV per atom above measured ones, but those of Pt's alloys with Cr or Fe (CrPt₃, FePt, FePt₃ and Fe₃Pt) lay about as far below.", "r²SCAN can give a metal moments that are too large, or that the real one lacks, and can choose the wrong order."], "caution": "Some of these results are doubtful; see the notes after them.", "values": {"formation_energy_eV_per_atom": -0.067, "energy_above_hull_meV_per_atom": 2, "cohesive_energy_eV_per_atom": 4.73, "band_gap_eV": 0.0, "states_at_fermi_level_per_eV_per_atom": 0.9, "unenhanced_sommerfeld_coefficient_mJ_per_K2_per_mol_of_atoms": 2.11, "density_g_per_cm3": 8.22, "volume_Å3_per_atom": 12.55, "magnetic_order": "ferromagnetic", "kind_of_order_is_decided_in_this_method": true, "net_moment_μB_per_formula_unit": 28.41, "dimensions_of_bonding": 3, "is_polar": false, "nearest_neighbours_Å": {"Co–Co": 2.28, "Y–Co": 2.89}, "neighbours": {"Y1": "18 Co (6 at 2.93, 6 at 3.04 and 6 at 3.20 Å)", "Y2": "20 Co at 2.89 to 3.12 Å", "Co1": "13 Co at 2.28 to 2.66 Å and 1 Y at 2.89 Å", "Co2": "10 Co (4 at 2.38, 4 at 2.39 and 2 at 2.54 Å) and 2 Y at 3.12 Å [icosahedron]", "Co3": "10 Co at 2.36 to 2.66 Å and 2 Y at 2.93 and 2.96 Å [distorted icosahedron]", "Co4": "9 Co at 2.39 to 2.59 Å and 3 Y (1 at 3.04, 1 at 3.05 and 1 at 3.20 Å) [distorted icosahedron]"}, "lowest_mixture_of_other_formulas": [{"formula": "YCo11", "space_group": "I4_1/amd", "share_of_atoms": 0.884, "formation_energy_eV_per_atom": -0.06, "structure_is_from": "our own calculations"}, {"formula": "Y3Co8", "space_group": "Im-3m", "share_of_atoms": 0.116, "formation_energy_eV_per_atom": -0.14, "structure_is_by_analogy": true}], "energy_above_that_mixture_meV_per_atom": 2}, "measured": ["Measured on Y2Co17 (Th2Zn17 type, R-3m): band gap 0 eV (metallic, no gap).", "Measured: density 8.003 g/cm³ (Th2Ni17 type, X-ray density).", "Measured: saturation moment per atom 1.41 μB (hexagonal).", "Measured: saturation moment per atom 1.47 μB (Th2Ni17 type, 4.2 K)."], "structure": {"cell": {"a": 8.261, "c": 8.068}, "sites": [["Y", "2b", 0, 0, 0.25], ["Y", "2c", "1/3", "2/3", 0.25], ["Co", "4f", "1/3", "2/3", 0.6086], ["Co", "6g", 0.5, 0, 0], ["Co", "12j", 0.3751, 0.0445, 0.25], ["Co", "12k", 0.1661, 0.3322, 0.0151]], "relaxed_in": "r²SCAN", "before_relaxation": {"source": "a calculated one from the Materials Project", "space_group": "P6_3/mmc", "cell": {"a": 8.322, "c": 8.144}, "sites": [["Y", "2b", 0, 0, 0.25], ["Y", "2c", "1/3", "2/3", 0.25], ["Co", "4f", "1/3", "2/3", 0.6078], ["Co", "6g", 0.5, 0, 0], ["Co", "12j", 0.3752, 0.0458, 0.25], ["Co", "12k", 0.1668, 0.3336, 0.0187]]}}, "notes_on_the_results": {"notes": ["Another structure of this formula, one from the Materials Project in space group R-3m, lies 2 meV per atom below the crystal, which counts as a tie, and has nearly the same volume.", "The relaxed crystal is itself among the listed phases, one from the Materials Project, and the Materials Project or the COD lists a sample in its space group."]}, "run_times": {"relaxation_and_ground_state": ["The learned potential PET-OMat, first guess at the structure, which DFT may not use (38 atoms): 14 s on 4 vCPUs (AMD EPYC).", "r²SCAN single point, 18 runs (38 atoms): from 45 s (3×3×3 k-mesh, spin-polarised) to 12 min (5×5×5 k-mesh, spin-polarised, light settings) on 4 vCPUs, summing to 60 min.", "r²SCAN single point, 2 runs (spin-polarised): 82 s (38 atoms, 6×6×6 k-mesh) and 15 min (76 atoms, 90 k-points, light settings) on 16 vCPUs (AMD EPYC).", "r²SCAN single point, 2 runs (38 atoms, spin-polarised): 5 s (6×6×6 k-mesh) and 8 s (5×5×5 k-mesh, light settings) on one H100 GPU.", "r²SCAN relaxation (38 atoms, 5×5×5 k-mesh, spin-polarised, 5 steps): 6 s on one H100 GPU.", "r²SCAN relaxation, 3 runs (38 atoms, spin-polarised): from 32 s (5×5×5 k-mesh, 2 steps) to 1.9 min (5×5×5 k-mesh, 9 steps) on 16 vCPUs (AMD EPYC), summing to 3.7 min.", "r²SCAN single point with band energies (38 atoms, 6×6×6 k-mesh, bands at 58 k-points, spin-polarised): 1.9 min on 16 vCPUs (Intel Xeon).", "Together these used 9.9 vCPU-hours and 20 s of an H100."]}}